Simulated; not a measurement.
{"formula": "FeRh2Ir", "space_group": "I4/mmm", "property": "orbital make-up of the electronic states", "method": {"name": "r²SCAN, with Löwdin's projections of the states", "program": "our DFT code", "known_error": "In our tests on 61 crystals, our DFT code and VASP agreed within 0.05 eV on a centre and 1 point on a share nine times in ten, but another choice of orbitals often changes a share by 10 to 60% of itself, and typically moves a centre by 0.1 eV, or by 0.3 for an early metal's d and 0.7 for a metal's p."}, "notes": ["Our DFT code projects the states on free atoms' orbitals, made orthogonal by Löwdin's method, and our own script averages over energy, so counts and shares are approximate.", "A shell's centre is the mean energy of the middle 80% of its filled states, over all its element's atoms, and its marks are the means around their 10% and 90% points. Its count includes its share of the bonds, so a formally empty shell has one too.", "Energies are from the Fermi level, and states are counted down to −12 eV. A shell may have gaps between its marks, so its centre is a mean and needn't be a level. Weight in a distant band can pull a mark far out, and the centre too.", "Densities of states are of both spins, and are converged to about 5%, except beside narrow peaks and in dips. Those at the Fermi level are averaged over about 0.1 eV, so beside a steep edge they take in its tail.", "The rest of the states lies in shells that aren't named, such as most elements' outer s, or in no orbital, as between the atoms. Most metals' empty p shells aren't projected on, so their neighbours' counts and shares take in part of that weight.", "These states are calculated without spin–orbit coupling, which would split Ir 5d.", "The remaining notes are on the crystal's structure and ground state.", "r²SCAN puts the magnetic metals Cr, Fe and Co too low in energy beside many of their compounds, so one that has been made can seem unstable, most of all where that element is among its competing phases.", "r²SCAN can give a metal moments that are too large, or that the real one lacks, and can choose the wrong order."], "caution": "The crystal's structure or ground state is in some doubt; see the notes after the results.", "structure": {"cell": {"a": 3.779, "c": 7.585}, "sites": [["Fe", "2a", 0, 0, 0], ["Rh", "4d", 0, 0.5, 0.25], ["Ir", "2b", 0, 0, 0.5]], "relaxed_in": "r²SCAN", "starting_structure": "a calculated one from the Alexandria database"}, "values": {"filled_shells": {"Fe 3d": {"electrons_per_atom": 6.4, "centre_eV": -3.57, "lower_mark_eV": -5.6, "upper_mark_eV": -0.9}, "Rh 4d": {"electrons_per_atom": 8.2, "centre_eV": -3.11, "lower_mark_eV": -5.7, "upper_mark_eV": -0.8}, "Ir 5d": {"electrons_per_atom": 7.9, "centre_eV": -3.46, "lower_mark_eV": -5.8, "upper_mark_eV": -0.8}}, "states_at_the_fermi_level_per_eV_per_atom": 0.55, "mean_states_per_eV_per_atom_in_ranges_from_the_fermi_level": {"−1.5 to 0 eV": 1.17, "−0.3 to 0 eV": 0.78, "0 to 0.3 eV": 0.59, "0 to 1.5 eV": 1.06}, "shares_at_the_fermi_level_percent": {"Rh 4d": 44, "Ir 5d": 24, "Fe 3d": 21, "the rest": 11}, "states_at_the_fermi_level_per_eV_per_atom_of_its_element": {"Fe 3d": 0.46, "Rh 4d": 0.48, "Ir 5d": 0.53}}, "ground_state": {"method": "r²SCAN", "program": "our DFT code", "energy_above_hull_meV_per_atom": 20, "magnetic_order": "antiferromagnetic"}, "notes_on_the_results": {"notes": ["Within 1.5 eV of the Fermi level the density of states, per eV and atom and averaged over about 0.1 eV, is highest (1.47) at −1.20 eV. Within 1.5 eV of the Fermi level it is lowest (0.53) at +0.05 eV.", "The remaining notes are on the crystal's structure and ground state.", "A non-collinear magnetic order, of which none was calculated, is likely to be lower.", "In its magnetic order, a distortion shifts atoms by up to 0.01 Å, which is averaged out in the structure that is given."]}, "run_times": {"this_property": ["Our DFT code, r²SCAN single point with density of states (16 atoms, 300 k-points, 1,805-point k-mesh for the density of states, spin-polarised): 2.1 min on 16 vCPUs (AMD EPYC)."]}}